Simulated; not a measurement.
{"series": "Fluorite oxides with 4 Sc on cation sites and 2 anion vacancies, in a cell of 32 formula units, as a (001) film at 0% strain", "what_changes": "the host", "about": "These values are gathered from the members' own records, and the series may have further members that aren't given here. A pair of members is compared in the methods that have both. The methods disagree on it if two put it in opposite orders, each by more than any stated margin, and it's otherwise too close to tell if one is within that margin. Signs are counted likewise. A percentage is null where the mean size is within the margin. Agreement between methods doesn't show that they're right.", "quantities": [{"quantity": "the monoclinic (P2₁/c) phase's energy over that of the polar phase in the film's named orientation, in meV per formula unit", "methods_and_checks": ["DFT, from structures that the learned potential PET-MAD proposed. Each semilocal functional has its own relaxations, and any other method is a single point on those of r²SCAN+rVV10. A film is a bulk cell, strained from its own composition's stress-free polar phase. This phase takes its lowest orientation on that plane in r²SCAN+rVV10, while the polar one that it's set against isn't turned. The other methods mostly keep that orientation, which needn't be their lowest. The nearest checks against measurements follow, for r²SCAN+rVV10. The tetragonal phase's energy over the monoclinic's at 0 K, against the heats of that change in hot HfO2 and ZrO2: 28% too high on 2 values (mark 30%); the change is 98% off. This missed our marks. Whether the dopants with which one lab found a high remanent polarisation (Y, La, Sr, Ba, Nd, Sm and Er) favour polar over monoclinic HfO2, at 6.25%, more than those with a low one (Al, Ga, In, Mg, Co and Ni): 42 of 42 pairs go the right way. This met our marks. The order within either group wasn't tested. Which way HfO2's phases move with more Y, Sr, Ba, Mg or Ce, against experiment: 5 of 6 go the right way. This met our marks. The wrong one is Mg's."], "members": [{"member": "Hf0.5Zr0.5O2", "r²SCAN": -39.8, "PBEsol": -40.8, "LDA": -26.9, "HSE06": -47.8}, {"member": "HfO2", "r²SCAN": -48.6, "PBEsol": -48.4, "LDA": -38.2, "HSE06": -53.9}, {"member": "ZrO2", "r²SCAN": -35.6, "PBEsol": -37.0, "LDA": -21.1, "HSE06": -46.5}]}, {"quantity": "the tetragonal (P4₂/nmc) phase's energy over that of the polar phase in the film's named orientation, in meV per formula unit", "methods_and_checks": ["DFT, from structures that the learned potential PET-MAD proposed. Each semilocal functional has its own relaxations, and any other method is a single point on those of r²SCAN+rVV10. A film is a bulk cell, strained from its own composition's stress-free polar phase. This phase takes its lowest orientation on that plane in r²SCAN+rVV10, while the polar one that it's set against isn't turned. The other methods mostly keep that orientation, which needn't be their lowest. The nearest checks against measurements follow, for r²SCAN+rVV10. The tetragonal phase's energy over the monoclinic's at 0 K, against the heats of that change in hot HfO2 and ZrO2: 28% too high on 2 values (mark 30%); the change is 98% off. This missed our marks. Whether the dopants with which one lab found a high remanent polarisation (Y, La, Sr, Ba, Nd, Sm and Er) favour polar over monoclinic HfO2, at 6.25%, more than those with a low one (Al, Ga, In, Mg, Co and Ni): 42 of 42 pairs go the right way. This met our marks. The order within either group wasn't tested. Which way HfO2's phases move with more Y, Sr, Ba, Mg or Ce, against experiment: 5 of 6 go the right way. This met our marks. The wrong one is Mg's."], "members": [{"member": "Hf0.5Zr0.5O2", "note": "Its own record lists a doubt. Of the Hf and Zr that could have eight bonds in the tetragonal cell, fewer keep them in r²SCAN (52%) and PBEsol (67%) than in r²SCAN+rVV10 (100%). So that cell has distorted there, and part of the difference between the functionals is one of structure.", "PBEsol": 11.2, "LDA": -1.4, "HSE06": 15.7}, {"member": "HfO2", "note": "Its own record lists a doubt. The cell that is listed as tetragonal is so only on average. It has distorted with the cell's own period, and only 38% of the Hf and Zr that could have eight bonds keep them. An undistorted tetragonal phase would lie higher.", "r²SCAN": 16.7, "PBEsol": 13.6, "LDA": 10.0, "HSE06": 12.3}, {"member": "ZrO2", "r²SCAN": -2.0, "PBEsol": -5.4, "LDA": -21.5, "HSE06": -0.3}]}, {"quantity": "the best-oriented polar phase's energy over that of the polar phase in the film's named orientation, in meV per formula unit", "methods_and_checks": ["DFT, from structures that the learned potential PET-MAD proposed. Each semilocal functional has its own relaxations, and any other method is a single point on those of r²SCAN+rVV10. A film is a bulk cell, strained from its own composition's stress-free polar phase. This phase takes its lowest orientation on that plane in r²SCAN+rVV10, while the polar one that it's set against isn't turned. The other methods mostly keep that orientation, which needn't be their lowest. The nearest checks against measurements follow, for r²SCAN+rVV10. The tetragonal phase's energy over the monoclinic's at 0 K, against the heats of that change in hot HfO2 and ZrO2: 28% too high on 2 values (mark 30%); the change is 98% off. This missed our marks. Whether the dopants with which one lab found a high remanent polarisation (Y, La, Sr, Ba, Nd, Sm and Er) favour polar over monoclinic HfO2, at 6.25%, more than those with a low one (Al, Ga, In, Mg, Co and Ni): 42 of 42 pairs go the right way. This met our marks. The order within either group wasn't tested. Which way HfO2's phases move with more Y, Sr, Ba, Mg or Ce, against experiment: 5 of 6 go the right way. This met our marks. The wrong one is Mg's."]}, {"quantity": "the polar phase's gap, in eV", "methods_and_checks": ["DFT, from structures that the learned potential PET-MAD proposed. Each semilocal functional has its own relaxations, and any other method is a single point on those of r²SCAN+rVV10. A film is a bulk cell, strained from its own composition's stress-free polar phase. The gap counts a defect's level. The nearest checks against measurements follow. The HSE06 gap, against a film of Hf0.5Zr0.5O2: 6% too high on 1 value (mark 10%). This met our marks."], "members": [{"member": "Hf0.5Zr0.5O2", "r²SCAN+rVV10": 4.09, "r²SCAN": 4.11, "PBEsol": 3.64, "LDA": 3.68, "HSE06": 5.23}, {"member": "HfO2", "r²SCAN+rVV10": 4.33, "r²SCAN": 4.38, "PBEsol": 3.84, "LDA": 3.82, "HSE06": 5.44}, {"member": "ZrO2", "r²SCAN+rVV10": 4.05, "r²SCAN": 4.08, "PBEsol": 3.6, "LDA": 3.67, "HSE06": 5.18}], "agreement": {"margin": 0.03, "all methods": {"on_each_member's_sign": {"agree": 3, "disagree": 0}, "on_each_pair's_order": {"agree": 2, "disagree": 0, "too_close_to_tell": 1}}, "r²SCAN against r²SCAN+rVV10": {"on_each_member's_sign": {"agree": 3, "disagree": 0}, "on_each_pair's_order": {"agree": 2, "disagree": 0, "too_close_to_tell": 1}, "mean_difference": 0.0333, "mean_absolute_difference_as_percent_of_the_mean_size": 0.8, "mean_absolute_difference_in_changes_between_members_as_percent_of_their_mean_size": 10.7}, "PBEsol against r²SCAN+rVV10": {"on_each_member's_sign": {"agree": 3, "disagree": 0}, "on_each_pair's_order": {"agree": 3, "disagree": 0}, "mean_difference": -0.463, "mean_absolute_difference_as_percent_of_the_mean_size": 11.1, "mean_absolute_difference_in_changes_between_members_as_percent_of_their_mean_size": 14.3}, "LDA against r²SCAN+rVV10": {"on_each_member's_sign": {"agree": 3, "disagree": 0}, "on_each_pair's_order": {"agree": 2, "disagree": 0, "too_close_to_tell": 1}, "mean_difference": -0.433, "mean_absolute_difference_as_percent_of_the_mean_size": 10.4, "mean_absolute_difference_in_changes_between_members_as_percent_of_their_mean_size": 46.4}, "HSE06 against r²SCAN+rVV10": {"on_each_member's_sign": {"agree": 3, "disagree": 0}, "on_each_pair's_order": {"agree": 3, "disagree": 0}, "mean_difference": 1.13, "mean_absolute_difference_as_percent_of_the_mean_size": 27.1, "mean_absolute_difference_in_changes_between_members_as_percent_of_their_mean_size": 10.7}}}, {"quantity": "the barrier to uniform reversal by the tetragonal structure, in meV per formula unit", "methods_and_checks": ["DFT, from structures that the learned potential PET-MAD proposed. Each semilocal functional has its own relaxations, and any other method is a single point on those of r²SCAN+rVV10. A film is a bulk cell, strained from its own composition's stress-free polar phase. A barrier is its top over the starting state, so it leaves out the larger climb from any lower structure on the way. Barriers have no measured values. The nearest checks against measurements follow, for r²SCAN+rVV10. The steepest slope of a uniform reversal's energy against its polarisation, on the route where it's least, against the coercive fields along c of (111) HfO2 films with Ce, Y or Zr: 7.7 times as large on 5 values (mark 50%). This missed our marks. Films switch by nuclei and moving walls."], "members": [{"member": "Hf0.5Zr0.5O2", "r²SCAN+rVV10": 26.4, "r²SCAN": 28.3, "PBEsol": 25.1, "LDA": 20.4, "HSE06": 26.3}, {"member": "HfO2", "r²SCAN+rVV10": 59.0, "r²SCAN": 59.8, "PBEsol": 56.8, "LDA": 54.1, "HSE06": 56.8}, {"member": "ZrO2", "note": "Its own record lists a doubt. In LDA, the reversed state of the route by the tetragonal structure relaxed to a structure nearer to the tetragonal phase.", "r²SCAN+rVV10": 12.0, "r²SCAN": 14.5, "PBEsol": 12.3, "HSE06": 13.7}], "agreement": {"margin": 2.0, "all methods": {"on_each_member's_sign": {"agree": 3, "disagree": 0}, "on_each_pair's_order": {"agree": 3, "disagree": 0}}, "r²SCAN against r²SCAN+rVV10": {"on_each_member's_sign": {"agree": 3, "disagree": 0}, "on_each_pair's_order": {"agree": 3, "disagree": 0}, "mean_difference": 1.73, "mean_absolute_difference_as_percent_of_the_mean_size": 5.3, "mean_absolute_difference_in_changes_between_members_as_percent_of_their_mean_size": 3.6}, "PBEsol against r²SCAN+rVV10": {"on_each_member's_sign": {"agree": 3, "disagree": 0}, "on_each_pair's_order": {"agree": 3, "disagree": 0}, "mean_difference": -1.07, "mean_absolute_difference_as_percent_of_the_mean_size": 3.9, "mean_absolute_difference_in_changes_between_members_as_percent_of_their_mean_size": 5.3}, "HSE06 against r²SCAN+rVV10": {"on_each_member's_sign": {"agree": 3, "disagree": 0}, "on_each_pair's_order": {"agree": 3, "disagree": 0}, "mean_difference": -0.2, "mean_absolute_difference_as_percent_of_the_mean_size": 4.1, "mean_absolute_difference_in_changes_between_members_as_percent_of_their_mean_size": 8.3}, "LDA against r²SCAN+rVV10": {"on_each_member's_sign": {"agree": 2, "disagree": 0}, "on_each_pair's_order": {"agree": 1, "disagree": 0}, "mean_difference": -5.45, "mean_absolute_difference_as_percent_of_the_mean_size": 12.8, "mean_absolute_difference_in_changes_between_members_as_percent_of_their_mean_size": 3.4}}}, {"quantity": "the barrier to uniform reversal across the cation planes, in meV per formula unit", "methods_and_checks": ["DFT, from structures that the learned potential PET-MAD proposed. Each semilocal functional has its own relaxations, and any other method is a single point on those of r²SCAN+rVV10. A film is a bulk cell, strained from its own composition's stress-free polar phase. A barrier is its top over the starting state, so it leaves out the larger climb from any lower structure on the way. Barriers have no measured values. The nearest checks against measurements follow, for r²SCAN+rVV10. The steepest slope of a uniform reversal's energy against its polarisation, on the route where it's least, against the coercive fields along c of (111) HfO2 films with Ce, Y or Zr: 7.7 times as large on 5 values (mark 50%). This missed our marks. Films switch by nuclei and moving walls."], "members": [{"member": "Hf0.5Zr0.5O2", "note": "Its own record lists a doubt. In r²SCAN the band across the cation planes settled on another way than in r²SCAN+rVV10, so its top (161.0 meV per formula unit) isn't counted as this route's barrier.", "r²SCAN+rVV10": 181.6, "PBEsol": 178.4, "LDA": 186.0, "HSE06": 204.9}, {"member": "HfO2", "r²SCAN+rVV10": 158.1, "r²SCAN": 166.6, "PBEsol": 154.8, "LDA": 156.3, "HSE06": 180.0}, {"member": "ZrO2", "note": "Its own record lists a doubt. In LDA, the reversed state of the route across the cation planes relaxed to a structure nearer to the tetragonal phase.", "r²SCAN+rVV10": 169.0, "r²SCAN": 174.8, "PBEsol": 167.0, "HSE06": 192.5}], "agreement": {"margin": 2.0, "all methods": {"on_each_member's_sign": {"agree": 3, "disagree": 0}, "on_each_pair's_order": {"agree": 3, "disagree": 0}}, "PBEsol against r²SCAN+rVV10": {"on_each_member's_sign": {"agree": 3, "disagree": 0}, "on_each_pair's_order": {"agree": 3, "disagree": 0}, "mean_difference": -2.83, "mean_absolute_difference_as_percent_of_the_mean_size": 1.7, "mean_absolute_difference_in_changes_between_members_as_percent_of_their_mean_size": 5.5}, "HSE06 against r²SCAN+rVV10": {"on_each_member's_sign": {"agree": 3, "disagree": 0}, "on_each_pair's_order": {"agree": 3, "disagree": 0}, "mean_difference": 22.9, "mean_absolute_difference_as_percent_of_the_mean_size": 13.5, "mean_absolute_difference_in_changes_between_members_as_percent_of_their_mean_size": 6.8}, "LDA against r²SCAN+rVV10": {"on_each_member's_sign": {"agree": 2, "disagree": 0}, "on_each_pair's_order": {"agree": 1, "disagree": 0}, "mean_difference": 1.3, "mean_absolute_difference_as_percent_of_the_mean_size": 1.8, "mean_absolute_difference_in_changes_between_members_as_percent_of_their_mean_size": 26.4}, "r²SCAN against r²SCAN+rVV10": {"on_each_member's_sign": {"agree": 2, "disagree": 0}, "on_each_pair's_order": {"agree": 1, "disagree": 0}, "mean_difference": 7.15, "mean_absolute_difference_as_percent_of_the_mean_size": 4.4, "mean_absolute_difference_in_changes_between_members_as_percent_of_their_mean_size": 24.8}}}, {"quantity": "the barrier on the lowest free path found, in meV per formula unit", "methods_and_checks": ["DFT, from structures that the learned potential PET-MAD proposed. Each semilocal functional has its own relaxations, and any other method is a single point on those of r²SCAN+rVV10. A film is a bulk cell, strained from its own composition's stress-free polar phase. A barrier is its top over the starting state, so it leaves out the larger climb from any lower structure on the way. On a free path the rows of atoms needn't reverse in step, so its barrier depends on the cell's size. The main method is r²SCAN+rVV10. The other methods have only the saddle that is highest in the main one. Barriers have no measured values. The nearest checks against measurements follow, for r²SCAN+rVV10. The steepest slope of a uniform reversal's energy against its polarisation, on the route where it's least, against the coercive fields along c of (111) HfO2 films with Ce, Y or Zr: 7.7 times as large on 5 values (mark 50%). This missed our marks. Films switch by nuclei and moving walls."], "members": [{"member": "Hf0.5Zr0.5O2", "r²SCAN+rVV10": 23.0, "r²SCAN": 24.8, "PBEsol": 21.6, "LDA": 16.8, "HSE06": 23.2}, {"member": "HfO2", "note": "Its own record lists a doubt. In PET-MAD the free path passes through a structure 47 meV per formula unit below both polar states. The barrier that is given counts from the start, and the climb out of that structure is larger.", "r²SCAN+rVV10": 26.7, "r²SCAN": 18.6, "PBEsol": 16.8, "LDA": 25.5, "HSE06": 18.8}, {"member": "ZrO2", "note": "Not every route had a reversed state to search towards.", "r²SCAN+rVV10": 10.3, "r²SCAN": 12.5, "PBEsol": 10.4, "LDA": 5.5}]}, {"quantity": "the polarisation that reverses by the tetragonal structure, in μC/cm²", "methods_and_checks": ["DFT, from structures that the learned potential PET-MAD proposed. Each semilocal functional has its own relaxations, and any other method is a single point on those of r²SCAN+rVV10. A film is a bulk cell, strained from its own composition's stress-free polar phase. The nearest checks against measurements follow, for r²SCAN+rVV10. The polarisation by the tetragonal route, against spontaneous ones inferred from Y-doped HfO2 films: 12% off on 3 values (mark 20%). This met our marks. That polarisation, against √3 times the remanent one of (111) HfO2 films with Ce, Y or Zr: 2.1 times as large on 5 values (mark 20%); the changes are 46% off; 2 of 2 go the right way. This missed our marks. A remanent value counts only the part of a film that is polar and switches."], "members": [{"member": "Hf0.5Zr0.5O2", "r²SCAN+rVV10": 42.1, "r²SCAN": 41.0, "PBEsol": 42.7, "LDA": 41.5}, {"member": "HfO2", "r²SCAN+rVV10": 43.0, "r²SCAN": 41.8, "PBEsol": 43.6, "LDA": 45.2}, {"member": "ZrO2", "note": "Its own record lists a doubt. In LDA, the reversed state of the route by the tetragonal structure relaxed to a structure nearer to the tetragonal phase.", "r²SCAN+rVV10": 40.1, "r²SCAN": 39.4, "PBEsol": 41.2}], "agreement": {"margin": 0.3, "all methods": {"on_each_member's_sign": {"agree": 3, "disagree": 0}, "on_each_pair's_order": {"agree": 3, "disagree": 0}}, "r²SCAN against r²SCAN+rVV10": {"on_each_member's_sign": {"agree": 3, "disagree": 0}, "on_each_pair's_order": {"agree": 3, "disagree": 0}, "mean_difference": -1.0, "mean_absolute_difference_as_percent_of_the_mean_size": 2.4, "mean_absolute_difference_in_changes_between_members_as_percent_of_their_mean_size": 17.2}, "PBEsol against r²SCAN+rVV10": {"on_each_member's_sign": {"agree": 3, "disagree": 0}, "on_each_pair's_order": {"agree": 3, "disagree": 0}, "mean_difference": 0.767, "mean_absolute_difference_as_percent_of_the_mean_size": 1.8, "mean_absolute_difference_in_changes_between_members_as_percent_of_their_mean_size": 17.2}, "LDA against r²SCAN+rVV10": {"on_each_member's_sign": {"agree": 2, "disagree": 0}, "on_each_pair's_order": {"agree": 1, "disagree": 0}, "mean_difference": 0.8, "mean_absolute_difference_as_percent_of_the_mean_size": 3.3, "mean_absolute_difference_in_changes_between_members_as_percent_of_their_mean_size": 311.1}}}, {"quantity": "the polarisation that reverses across the cation planes, in μC/cm²", "methods_and_checks": ["DFT, from structures that the learned potential PET-MAD proposed. Each semilocal functional has its own relaxations, and any other method is a single point on those of r²SCAN+rVV10. A film is a bulk cell, strained from its own composition's stress-free polar phase. The nearest checks against measurements follow, for r²SCAN+rVV10. The polarisation by the tetragonal route, against spontaneous ones inferred from Y-doped HfO2 films: 12% off on 3 values (mark 20%). This met our marks. That polarisation, against √3 times the remanent one of (111) HfO2 films with Ce, Y or Zr: 2.1 times as large on 5 values (mark 20%); the changes are 46% off; 2 of 2 go the right way. This missed our marks. A remanent value counts only the part of a film that is polar and switches."], "members": [{"member": "Hf0.5Zr0.5O2", "r²SCAN+rVV10": 72.7, "r²SCAN": 73.2, "PBEsol": 72.5, "LDA": 75.9}, {"member": "HfO2", "r²SCAN+rVV10": 70.4, "r²SCAN": 70.9, "PBEsol": 69.8, "LDA": 70.1}, {"member": "ZrO2", "note": "Its own record lists a doubt. In LDA, the reversed state of the route across the cation planes relaxed to a structure nearer to the tetragonal phase.", "r²SCAN+rVV10": 74.4, "r²SCAN": 74.5, "PBEsol": 73.8}], "agreement": {"margin": 0.3, "all methods": {"on_each_member's_sign": {"agree": 3, "disagree": 0}, "on_each_pair's_order": {"agree": 3, "disagree": 0}}, "r²SCAN against r²SCAN+rVV10": {"on_each_member's_sign": {"agree": 3, "disagree": 0}, "on_each_pair's_order": {"agree": 3, "disagree": 0}, "mean_difference": 0.367, "mean_absolute_difference_as_percent_of_the_mean_size": 0.5, "mean_absolute_difference_in_changes_between_members_as_percent_of_their_mean_size": 10.0}, "PBEsol against r²SCAN+rVV10": {"on_each_member's_sign": {"agree": 3, "disagree": 0}, "on_each_pair's_order": {"agree": 3, "disagree": 0}, "mean_difference": -0.467, "mean_absolute_difference_as_percent_of_the_mean_size": 0.6, "mean_absolute_difference_in_changes_between_members_as_percent_of_their_mean_size": 10.0}, "LDA against r²SCAN+rVV10": {"on_each_member's_sign": {"agree": 2, "disagree": 0}, "on_each_pair's_order": {"agree": 1, "disagree": 0}, "mean_difference": 1.45, "mean_absolute_difference_as_percent_of_the_mean_size": 2.4, "mean_absolute_difference_in_changes_between_members_as_percent_of_their_mean_size": 152.2}}}]}